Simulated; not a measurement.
{"formula": "Sc2TeSe2", "space_group": "Immm", "property": "point defect", "of": {"defect": "Zr on Sc's site"}, "method": {"name": "r²SCAN+rVV10 supercell at one k-point, searched from several starting structures in PBEsol, corrected for its size, and set against HSE06's band edges", "program": "VASP 6.6.1, with our DFT code for the band edges and the permittivity, and pydefect 0.10.1 for the correction"}, "notes": ["Charges from +1 to −1 were calculated, in a supercell of 50 atoms whose images lie 11.4 Å apart. There, at one mean-value k-point, away from Γ, VASP relaxed ten defect structures with PBEsol, and then, with r²SCAN+rVV10, the best at each charge that the defect held. A relaxation stops, often at its first step in the second functional, once it is predicted to gain under 4 meV more in the first or 8 meV in the second, and that gain is counted. One that runs out of steps may have up to 50 meV left. The size correction (after Kumagai and Oba) uses a static permittivity of 17 to 25 by axis.", "The remaining notes are on the crystal's structure and ground state.", "Without spin–orbit coupling, a narrow gap in r²SCAN+rVV10 of a compound of Sb, Te, Hg or Tl can be too wide as well as too narrow.", "With spin–orbit coupling a gap in r²SCAN+rVV10 is usually too narrow, so it needn't be nearer the real one than the gap without."], "caution": "Some of these results are doubtful; see the notes after them.", "values": {"host_band_gap_eV": 1.34, "stable_charges": [1, 0], "transition_levels": [{"charges": "+1/0", "above_valence_band_eV": 1.09, "below_conduction_band_eV": 0.25}], "formation_energy_with_fermi_level_at_valence_band_top_eV": {"+1": -0.62, "0": 0.47, "-1": 2.28}, "formation_energy_with_fermi_level_in_mid_gap_eV": 0.05, "growth_for_these_energies": {"favours_the_defect": "most", "chemical_potentials_from_elements_at_0_K_eV": {"Zr": -1.42, "Sc": -2.29}, "in_equilibrium_with": ["the phases into which the crystal would decompose, in its place", "solid Sc₂Se₃ from the Materials Project", "solid Sc₂Te₃ from the Materials Project", "solid ZrSe from the Materials Project", "solid ZrTe₂ from the Materials Project"]}, "unpaired_electrons": {"+1": 0, "0": 1}, "capture_of_a_carrier": {"charge_before": 0, "captures": "hole", "zero_phonon_line_eV": 1.09, "relaxation_energy_eV": 0.18, "mean_phonon_energy_meV": 24, "huang_rhys_factor": 7.8, "classical_barrier_to_nonradiative_capture_eV": 1.11, "emission_peak_if_radiative_eV": 0.9, "emission_width_at_300_K_eV": 0.24}}, "structure": {"cell": {"a": 3.96, "b": 5.354, "c": 12.522}, "sites": [["Sc", "4i", 0, 0, 0.1687], ["Te", "2b", 0, 0.5, 0.5], ["Se", "4j", 0.5, 0, 0.3142]], "relaxed_in": "r²SCAN+rVV10", "starting_structure": "a calculated one, made by putting other elements into a structure from the Materials Project or the Crystallography Open Database and relaxing it with the learned potential PET-OMat"}, "ground_state": {"method": "r²SCAN+rVV10", "program": "our DFT code", "energy_above_hull_meV_per_atom": 33, "magnetic_order": "none"}, "notes_on_the_results": {"notes": ["Aligned by the mean electrostatic potential, HSE06's valence-band top lies 0.16 eV below r²SCAN+rVV10's, and its conduction-band bottom 0.26 eV above r²SCAN+rVV10's, whose gap is 0.91 eV with the supercell's settings. These values leave out spin–orbit coupling, which narrows the ground state's gap by 0.15 eV. Unless it is said below, a deep level stays put while those edges move, so its depth changes by that edge's shift.", "No negative state was found to be stable in the gap (though the crossing (0/−1) lies only 0.47 eV inside the conduction band).", "At a charge of +1, it has 4 Se at 2.68 to 2.70 Å and 2 Te at 2.88 Å, where Sc had 4 Se at 2.69 Å and 2 Te at 2.90 Å. At a charge of 0, with one unpaired electron and 38% of the atoms' spin on one Zr, it has 4 Se at 2.68 to 2.71 Å and 2 Te at 2.90 to 2.95 Å, where Sc had 4 Se at 2.69 Å and 2 Te at 2.90 Å.", "These energies put the crystal 33 meV per atom above its competing phases of other formulas, so it is taken as level with them, which narrows the chemical potentials' range or fixes them.", "At a charge of 0 the defect can capture a hole from the valence-band top, which frees 1.09 eV. The atoms then move, by 1.8 amu^½ Å in mass-weighted distance, and give 0.18 eV to phonons, so the emission peaks at 0.90 eV. Of that relaxation, 0.09 eV is the correction for the cell's size, mostly for the ions' polarisation beyond it. The motion and its forces are only those within the cell. By the forces that set off that motion, the phonons' mean energy is 24 meV, and so the Huang–Rhys factor is 7.8. That makes the band 0.16 eV wide at half its height in the cold, and 0.24 eV at 300 K. The two states' parabolas cross 1.1 eV up, which is the classical barrier to capture without light. Any error in HSE06's gap passes into these energies. Stiff modes rule the phonons' mean energy, so the Huang–Rhys factor is a lower bound. In our tests in GaN, this method's emission peaks were 0.15 to 0.9 eV too low.", "Where Zr has a partly filled d or f shell, its levels are less sure, since r²SCAN misplaces such a shell. At a charge of −1 the extra electrons spread widely from each of the search's usual starting structures that settled in PBEsol, whose conduction band lies too low. So four distorted starting structures were relaxed again at a k-point where that band lies 0.24 eV higher. None gave a settled structure with those electrons localised in the gap. A DX centre isn't ruled out.", "With the Fermi level less than 0.62 eV above the valence-band top its energy is below zero, so it would form until it had pushed the Fermi level back.", "At a charge of −1, where it isn't stable, the last carriers may be the band's own, which only so small a cell holds near the defect. Only the nearest neighbours are listed, so longer bonds may be left out."], "on_the_method": {"known_error": "Twenty donors' levels were 0.15 eV from measured ones on average, but the seven deeper than 0.1 eV were 0.4 off and the worst 1.4; formation energies were 0.5 eV off for Schottky and Frenkel pairs, nearly all in halides, and a like calculation of neutral oxygen vacancies was 0.8 eV off."}}, "run_times": {"this_property": ["Our DFT code, r²SCAN single point, 2 runs (5 atoms): 7 s (72 k-points) and 12 s (320 k-points) on 4 vCPUs (AMD EPYC).", "Our DFT code, r²SCAN single point with band energies, 2 runs (5 atoms, 72 k-points): 8 s (bands at 28 k-points) and 10 s (bands at 78 k-points) on 4 vCPUs (AMD EPYC).", "Our DFT code, HSE06 single point with band energies (5 atoms, 135 k-points, bands at 6 k-points): 76 s on 16 vCPUs (AMD EPYC).", "Our DFT code, r²SCAN single point with band energies (5 atoms, 144 k-points, bands at 4 k-points): 7 s on 4 vCPUs (AMD EPYC).", "Our DFT code, r²SCAN DFPT Γ-point phonons, permittivity and Born charges with their ground state (5 atoms, 135 k-points, further k-points of its own for the field's response): 27 s on 16 vCPUs (AMD EPYC).", "pydefect, finite-size charge corrections, 13 runs: 2 to 4 s each on 4 vCPUs (AMD EPYC), summing to 33 s.", "Its runs, timed or not, include those on the perfect crystal, and any on an element, but not those behind its hull of competing phases."]}}